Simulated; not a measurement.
{"formula": "RbTl(SO4)2", "space_group": "R32", "property": "second-order optical susceptibility", "method": {"name": "r²SCAN perturbation theory to third order, for the electrons at low frequency with the ions held", "program": "The DFT code, with our own scripts for the figures over directions", "known_error": "In our tests on 17 crystals with gaps over 1.5 eV in r²SCAN, a main entry was typically 15% from the one measured with infrared light and at worst 3 times it, in NaNO₂, and small entries were far rougher."}, "notes": ["The response has local fields but no excitons, and keeps r²SCAN's own gap, which is about 2.7 eV on its k-mesh, though a mesh can miss the band edges.", "d is half of χ⁽²⁾, in Voigt's notation with x along a and z along c. Symmetry, and Kleinman's at low frequency, gives the entries that aren't listed, and all change sign in the inverted crystal.", "A powder's d is Kurtz and Perry's root mean square over orientations, which ignores phase matching. The largest d is a size, without its sign.", "Miller's ratio is the powder's d over the cube of the mean linear susceptibility.", "The tests that give the known error had no compound of Tl.", "The values leave out spin–orbit coupling.", "The remaining notes are on the crystal's structure and ground state.", "A real form can lie above another if it is made at high pressure or temperature. DFT can also misrank two forms, as r²SCAN puts rutile above anatase, and hcp Co above bcc.", "The gap in r²SCAN is typically 20 to 30% too narrow, by our tests."], "caution": "Some of these results are doubtful; see the notes after them.", "structure": {"cell": {"a": 4.903, "c": 25.857}, "sites": [["Rb", "3a", 0, 0, 0], ["Tl", "3b", 0, 0, 0.5], ["S", "6c", 0, 0, 0.2415], ["O", "6c", 0, 0, 0.2976], ["O", "18f", 0.0052, 0.7159, 0.2219]], "relaxed_in": "r²SCAN", "starting_structure": "a calculated one from the Materials Project"}, "values": {"powder_d_pm_per_V": 1.84, "largest_d_with_pump_and_harmonic_polarised_alike_pm_per_V": 2.67, "light_polarised_for_that_d": "along a", "d_pm_per_V": {"d11": -2.67}, "refractive_indices_for_light_polarised": {"across c": 1.708, "along c": 1.684}, "miller_ratio_pm_per_V": 0.273}, "ground_state": {"method": "r²SCAN", "program": "dft", "energy_above_hull_meV_per_atom": 13, "magnetic_order": "none"}, "notes_on_the_results": {"notes": ["A vibration at Γ is imaginary, at 57i cm⁻¹, so in r²SCAN the crystal would distort, unless zero-point motion or heat holds it. The values are for the structure as it stands.", "The remaining notes are on the crystal's structure and ground state.", "The crystal lies 13 meV per atom above another structure of this formula, one from OQMD in space group C2."]}, "run_times": {"this_property": ["r²SCAN DFPT Raman tensors and χ⁽²⁾ with their ground state (12 atoms, 5×5×5 k-mesh, further k-points of its own for the field's response): 56 s on 16 vCPUs (AMD EPYC)."]}}